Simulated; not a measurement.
{"formula": "CaMn4Si5O15", "space_group": "P-1", "property": "orbital make-up of the electronic states", "method": {"name": "r²SCAN+U (U = 1.7 eV on Mn), with Löwdin's projections of the states", "program": "our DFT code", "known_error": "In our tests on eleven compounds of Cr to Ni, VASP's U, which acts on other orbitals than our DFT code's, gave the d states 1 to 9 points more of the valence edge, in one made the lowest empty state another band's, and moved the d states' centre up by up to 0.4 eV and the anion's p down by up to 0.6 in the five where those were compared, while another choice of orbitals often changes a share by 10 to 60% of itself."}, "notes": ["Our DFT code projects the states on free atoms' orbitals, made orthogonal by Löwdin's method, and our own script averages over energy, so counts and shares are approximate.", "A shell's centre is the mean energy of the middle 80% of its filled states, over all its element's atoms, and its marks are the means around their 10% and 90% points. Its count includes its share of the bonds, so a formally empty shell has one too.", "What a shell has below the lowest energy that is counted, as in the 2s bands of N, O and F, is left out, so its count can be short.", "Energies are from the valence-band top, and states are counted down to −12 eV. A shell may have gaps between its marks, so its centre is a mean and needn't be a level. Weight in a distant band can pull a mark far out, and the centre too.", "The U lowers the filled states of the shell that it acts on and raises the empty ones, so these figures depend on its size.", "The shares of the highest filled and the lowest empty state are means over any states that are degenerate with them. Those within 0.3 eV can differ, since a flatter band nearby can outweigh that state.", "The empty d shell of Ca is projected on for the shares, and not for the counts.", "The d shell of Ca is wide enough to take in part of the neighbours' states, so its weight in the filled states can be too high.", "The remaining notes are on the crystal's structure and ground state.", "In our tests on oxides of divalent Mn or Ni, the gap in r²SCAN with a U was mostly too narrow, by up to 1.8 eV.", "r²SCAN+U can choose the wrong magnetic order, or give one to a crystal that really has none."], "caution": "Some of these results are doubtful; see the notes after them.", "values": {"filled_shells": {"Mn 3d": {"electrons_per_atom": 5.2, "centre_eV": -2.33, "lower_mark_eV": -4.9, "upper_mark_eV": -0.5}, "Si 3p": {"electrons_per_atom": 0.9, "centre_eV": -5.92, "lower_mark_eV": -8.4, "upper_mark_eV": -3.1}, "O 2p": {"electrons_per_atom": 5.2, "centre_eV": -4.24, "lower_mark_eV": -7.3, "upper_mark_eV": -1.9}}, "shares_within_0.3_eV_of_the_valence_band_top_percent": {"Mn 3d": 55, "O 2p": 40, "Si 3p": 1, "the rest": 4}, "shares_within_0.3_eV_of_the_conduction_band_bottom_percent": {"Mn 3d": 4, "O 2p": 3, "Si 3p": 2, "the rest": 90}, "shares_of_the_highest_filled_state_percent": {"Mn 3d": 53, "O 2p": 41, "Si 3p": 1, "the rest": 4}, "shares_of_the_lowest_empty_state_percent": {"Mn 3d": 3, "O 2p": 1, "Si 3p": 1, "the rest": 95}}, "structure": {"cell": {"a": 6.721, "b": 7.724, "c": 11.846, "alpha": 105.5, "beta": 92.39, "gamma": 93.79}, "sites": [["Ca", "2i", 0.1348, 0.0464, 0.192], ["Mn", "2i", 0.299, 0.3051, 0.4781], ["Mn", "2i", 0.3126, 0.4924, 0.7708], ["Mn", "2i", 0.3752, 0.683, 0.0552], ["Mn", "2i", 0.4671, 0.8828, 0.3517], ["Si", "2i", 0.0026, 0.7794, 0.3748], ["Si", "2i", 0.1377, 0.2705, 0.9704], ["Si", "2i", 0.2087, 0.4616, 0.2389], ["Si", "2i", 0.2533, 0.7466, 0.5896], ["Si", "2i", 0.3446, 0.9268, 0.8459], ["O", "2i", 0.0165, 0.5795, 0.2794], ["O", "2i", 0.0532, 0.7431, 0.5045], ["O", "2i", 0.0816, 0.7422, 0.0879], ["O", "2i", 0.1316, 0.3177, 0.1131], ["O", "2i", 0.1577, 0.9298, 0.352], ["O", "2i", 0.1985, 0.0563, 0.9354], ["O", "2i", 0.1994, 0.8638, 0.7222], ["O", "2i", 0.2354, 0.2017, 0.6313], ["O", "2i", 0.2467, 0.3269, 0.317], ["O", "2i", 0.3071, 0.5525, 0.6003], ["O", "2i", 0.3093, 0.4007, 0.9359], ["O", "2i", 0.3861, 0.7524, 0.8893], ["O", "2i", 0.3949, 0.6005, 0.2314], ["O", "2i", 0.4409, 0.8436, 0.5407], ["O", "2i", 0.4622, 0.9545, 0.1769]], "relaxed_in": "r²SCAN+U (U = 1.7 eV on Mn)", "starting_structure": "a measured one from the Crystallography Open Database"}, "ground_state": {"method": "r²SCAN+U", "program": "our DFT code", "energy_above_hull_meV_per_atom": 0, "magnetic_order": "ferrimagnetic"}, "notes_on_the_results": {"notes": ["The rest of the states lies in shells that aren't named, such as most elements' outer s, or in no orbital, as between the atoms. At the conduction-band bottom it is so large that the named shells are a poor description. Most metals' empty p shells aren't projected on, so their neighbours' counts and shares take in part of that weight."]}, "run_times": {"this_property": ["Our DFT code, r²SCAN+U single point with density of states, 2 runs (50 atoms, 48 k-points, 360-point k-mesh for the density of states, spin-polarised): 17 to 18 min each on 16 vCPUs (AMD EPYC).", "Of these, the runs added for the analysis of the shells (methods run: r²SCAN+U) used 4.9 vCPU-hours.", "Of these, the runs added for the analysis of the band edges (methods run: r²SCAN+U) used 4.5 vCPU-hours.", "A calculation may also rest on runs that weren't added for it."]}}